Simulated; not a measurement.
{"formula": "LuBi2O4Cl", "space_group": "P4/mmm", "property": "shifts of the vibrations at Γ with pressure", "method": {"name": "harmonic modes at Γ, from force constants by perturbation theory in r²SCAN, in cells with 2% less and more volume, with the shape and atoms relaxed", "program": "The DFT code, with our own scripts for the modes and their slopes", "known_error": "In our tests on 14 insulators without moments, half of 62 measured slopes, all under 10 cm⁻¹ per GPa, were met within 0.4, and nine in ten within 1.1."}, "notes": ["A Grüneisen parameter is −d ln ν/d ln V, and a slope is that times the frequency over the bulk modulus, both at zero pressure and 0 K.", "In our tests, two codes' Grüneisen parameters differed by up to 0.15 for lines above 170 cm⁻¹, and mostly by up to 0.4 for those from 90 to 150, and none under 90 was compared. For a line near 90 cm⁻¹ that pressure softens fast, they were −5.9 and −4.4.", "Polar modes are taken at their transverse frequencies.", "The vibrations are calculated without spin–orbit coupling, which can shift them with such heavy atoms.", "The remaining notes are on the crystal's structure and ground state.", "The gap in r²SCAN is typically 20 to 30% too narrow, by our tests.", "With spin–orbit coupling a gap in r²SCAN is usually too narrow, so it needn't be nearer the real one than the gap without."], "structure": {"cell": {"a": 3.83, "c": 8.951}, "sites": [["Lu", "1a", 0, 0, 0], ["Bi", "2h", 0.5, 0.5, 0.2757], ["O", "4i", 0, 0.5, 0.1503], ["Cl", "1b", 0, 0, 0.5]], "relaxed_in": "r²SCAN", "starting_structure": "a measured one from the Crystallography Open Database"}, "values": {"highest_mode_slope_cm-1_per_GPa": 4.4, "highest_mode_gruneisen_parameter": 0.56, "least_gruneisen_parameter_of_modes_from_50_cm-1": 0.3, "modes": [{"frequency_cm-1": 58, "symmetry": "Eg", "allowed_in": "Raman", "gruneisen_parameter": 1.5, "slope_cm-1_per_GPa": 1.2, "kinetic_energy_and_motion": "Bi 95%"}, {"frequency_cm-1": 99, "symmetry": "Eu", "allowed_in": "infrared", "gruneisen_parameter": 4.8, "slope_cm-1_per_GPa": 6.7, "kinetic_energy_and_motion": "Cl 70%, Bi 21%"}, {"frequency_cm-1": 105, "symmetry": "Eu", "allowed_in": "infrared", "gruneisen_parameter": 1.5, "slope_cm-1_per_GPa": 2.2, "kinetic_energy_and_motion": "Lu 62%, Cl 23%"}, {"frequency_cm-1": 105, "symmetry": "A2u", "allowed_in": "infrared", "gruneisen_parameter": 4.7, "slope_cm-1_per_GPa": 6.9, "kinetic_energy_and_motion": "Cl 84%, Lu 15%"}, {"frequency_cm-1": 129, "symmetry": "A1g", "allowed_in": "Raman", "gruneisen_parameter": 1.0, "slope_cm-1_per_GPa": 1.7, "kinetic_energy_and_motion": "Bi 96%"}, {"frequency_cm-1": 195, "symmetry": "A2u", "allowed_in": "infrared", "gruneisen_parameter": 0.67, "slope_cm-1_per_GPa": 1.8, "kinetic_energy_and_motion": "Lu 57%, Bi 35%"}, {"frequency_cm-1": 272, "symmetry": "Eu", "allowed_in": "infrared", "gruneisen_parameter": 1.39, "slope_cm-1_per_GPa": 5.3, "kinetic_energy_and_motion": "O 90%; stretches Lu–O"}, {"frequency_cm-1": 280, "symmetry": "Eg", "allowed_in": "Raman", "gruneisen_parameter": 1.44, "slope_cm-1_per_GPa": 5.6, "kinetic_energy_and_motion": "O 96%; stretches Bi–O and Lu–O"}, {"frequency_cm-1": 312, "symmetry": "B2u", "allowed_in": "neither Raman nor infrared", "gruneisen_parameter": 0.88, "slope_cm-1_per_GPa": 3.8, "kinetic_energy_and_motion": "O 100%; stretches Lu–O and Bi–O"}, {"frequency_cm-1": 430, "symmetry": "A2u", "allowed_in": "infrared", "gruneisen_parameter": 0.3, "slope_cm-1_per_GPa": 1.8, "kinetic_energy_and_motion": "O 90%; stretches Lu–O and Bi–O"}, {"frequency_cm-1": 448, "symmetry": "B1g", "allowed_in": "Raman", "gruneisen_parameter": 0.67, "slope_cm-1_per_GPa": 4.2, "kinetic_energy_and_motion": "O 100%; stretches Lu–O and Bi–O"}, {"frequency_cm-1": 479, "symmetry": "Eg", "allowed_in": "Raman", "gruneisen_parameter": 0.81, "slope_cm-1_per_GPa": 5.4, "kinetic_energy_and_motion": "O 100%; stretches Bi–O and Lu–O"}, {"frequency_cm-1": 481, "symmetry": "Eu", "allowed_in": "infrared", "gruneisen_parameter": 0.79, "slope_cm-1_per_GPa": 5.3, "kinetic_energy_and_motion": "O 100%; stretches Bi–O"}, {"frequency_cm-1": 559, "symmetry": "A1g", "allowed_in": "Raman", "gruneisen_parameter": 0.56, "slope_cm-1_per_GPa": 4.4, "kinetic_energy_and_motion": "O 96%; stretches Lu–O and Bi–O"}], "bulk_modulus_GPa": 72, "percent_change_of_axes_for_1_percent_of_volume": {"a": 0.17, "c": 0.65}}, "ground_state": {"method": "r²SCAN", "program": "dft", "energy_above_hull_meV_per_atom": 0, "magnetic_order": "none"}, "notes_on_the_results": {"notes": ["A separate calculation of its harmonic spectrum, by frozen waves, found no imaginary mode at its own wavevectors."]}, "run_times": {"this_property": ["r²SCAN relaxation in a fixed cell, 5 runs (8 atoms, 294 k-points): from 10 s (1 step) to 27 s (4 steps) on 4 vCPUs (AMD EPYC), summing to 94 s.", "r²SCAN DFPT Γ-point phonons with their ground state, 3 runs (8 atoms, 100 k-points): 12 to 23 s each on 16 vCPUs (Intel Xeon), summing to 57 s.", "Together these used 21 vCPU-minutes."]}}